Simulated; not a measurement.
{"formula": "TlSe", "space_group": "I4/mcm", "property": "the band gap in LAK, TASK, mTASK or HLE17, semilocal stand-ins for a hybrid", "method": {"name": "a meta-GGA made for gaps, starting from the crystal as relaxed in r²SCAN+rVV10", "program": "VASP 6.6.1", "settings": {"functional": "TASK"}, "run_in": "TASK", "in_general": "Each meta-GGA is self-consistent on the ground state's structure and magnetic order, without spin–orbit coupling. In our tests against measured gaps, mean errors for s–p semiconductors and wide-gap insulators were: TASK +0.1 and −0.5 eV, mTASK +0.4 and +0.5, LAK −0.2 and −2.4, HLE17 −0.3 and −1.7, and r²SCAN −0.6 and −2.5. All were low for oxides with empty d shells, and TASK averaged −0.7 in oxides and fluorides. VASP gives the levels, and our own scripts find the band edges. Any check in GPAW calls Libxc through a wrapper of our own for LAK and HLE17, and makes some of its PAW files afresh.", "caveats": ["With Tl, Pb or Bi, TASK's gaps lay 0.9 eV over the measured ones on average in our 15 tests, partly for want of spin–orbit coupling."]}, "notes": ["With Tl, Pb or Bi, TASK's gaps lay 0.9 eV over the measured ones on average in our 15 tests, partly for want of spin–orbit coupling."], "structure": {"cell": {"a": 8.023, "c": 7.027}, "sites": [["Tl", "4a", 0, 0, 0.25], ["Tl", "4b", 0, 0.5, 0.25], ["Se", "8h", 0.1802, 0.6802, 0]], "relaxed_in": "r²SCAN+rVV10", "starting_structure": "a measured one from the Crystallography Open Database"}, "values": {"band_gap_in_TASK_in_eV": 0.52, "excess_of_the_least_direct_gap_over_the_band_gap_in_TASK_in_eV": 0.79}, "notes_on_the_results": {"notes": ["Band gap in TASK, by VASP, on the structure that r²SCAN+rVV10 gave: 0.52 eV, indirect, from the zone-boundary point k = (1, 0, 0) to a point near k = (0.5, 0.5, 0.26). The least direct gap is 1.31 eV, at a point near k = (0, 0, 0.82). Here k is in the reciprocal axes of the conventional cell.", "Band gap in r²SCAN+rVV10 itself, by our DFT code in the ground state: 0.14 eV, indirect, from the zone-boundary point k = (1, 0, 0) to a point near k = (0.5, 0.5, 0.26)."]}, "run_times": {"this_calculation": ["VASP, TASK ground state and band-edge search (8 atoms, 5×5×5 k-mesh): 2.4 min on 16 vCPUs (Intel Xeon)."]}}